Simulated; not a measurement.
{"formula": "Ca2Rh", "space_group": "Fm-3m", "property": "plasma frequency and Fermi velocity", "method": {"name": "r²SCAN", "program": "The DFT code and BoltzTraP2 26.3.1", "known_error": "In our tests on 28 metals, its plasma frequencies missed the measured ones by 13% in the median and were mostly too high, most of all in the magnets Fe and FeSn, at 1.7 and 2.6 times the measured."}, "notes": ["BoltzTraP2 interpolated the bands from 104 irreducible k-points. The sums over the Fermi surface are at 300 K, without spin–orbit coupling. The plasma frequency is Drude's, unscreened. All electrons are taken to have one mean free path λ, which isn't calculated. Correlations that make electrons heavier are left out.", "The remaining notes are on the crystal's structure and ground state.", "A real form can lie above another if it is made at high pressure or temperature. DFT can also misrank two forms, as r²SCAN puts rutile above anatase, and hcp Co above bcc."], "caution": "The crystal's structure or ground state is in some doubt; see the notes after the results.", "structure": {"cell": {"a": 6.878}, "sites": [["Ca", "8c", 0.25, 0.25, 0.25], ["Rh", "4a", 0, 0, 0]], "relaxed_in": "r²SCAN", "starting_structure": "a calculated one from the Materials Project"}, "values": {"plasma_frequency_eV": 3.83, "rms_fermi_velocity_1e5_m_per_s": 4.24, "resistivity_times_mean_free_path_1e-16_ohm_m2": 14.9}, "ground_state": {"method": "r²SCAN", "program": "dft", "energy_above_hull_meV_per_atom": 118, "magnetic_order": "none"}, "notes_on_the_results": {"notes": ["The remaining notes are on the crystal's structure and ground state.", "Another structure of this formula, one from Alexandria in space group I4/mcm, lies 101 meV per atom below the crystal."]}, "run_times": {"this_property": ["r²SCAN single point with band energies, 3 runs (3 atoms, 8×8×8 k-mesh): from 7 s (bands at 45 k-points) to 12 s (bands at 320 k-points) on 4 vCPUs (AMD EPYC), summing to 29 s.", "BoltzTraP2, band interpolation and Boltzmann transport, 2 runs (3 atoms, 1 band): 4 s (45 irreducible k-points) and 4 s (104 irreducible k-points) on 4 vCPUs (AMD EPYC).", "Together these used 2.5 vCPU-minutes."]}}